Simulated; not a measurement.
{"material": "amorphous ZnSnO₃", "defect": "interstitial Co", "method": "These results are calculated by density functional theory, in the hybrid HSE06 unless a key names another functional. The film is modelled by 6 periodic cells, with no surface, which were chosen from 8 for a low energy and a wide gap. First the learned potential PET-MAD-S 1.6 quenched them from the melt at about 60 K/ps, with springs to keep hot anions from pairing. r²SCAN then aged each by keeping whichever of over 100 local disturbances lowered it, and r²SCAN+rVV10 relaxed it to zero stress. Plain r²SCAN then relaxed its atoms once more. Each site is a random hollow of a cell. The film only relaxes about the defect, and isn't melted or annealed with it, so an impurity that was there during growth may be bonded otherwise. The search can move the defect by a bond or more, and to another place at each charge. Our plane-wave PAW DFT code relaxed each charge at fixed volume and spin, first in r²SCAN (500 eV) from distorted starts and from the neighbouring charges' structures, and then in HSE06 (450 eV) from the best of those, at the k-point (¼, ¼, ¼), with Γ too for the band edges. Spin–orbit coupling and zero-point motion are left out. Charged cells have Kumagai and Oba's correction, and vertical levels that of Gake et al., both in our own code, with the film's dielectric constants from perturbation theory in r²SCAN, at Γ in one to three of its cells.", "known_error": "In our tests, mostly on vacancies, H and main-group guests in oxides and nitrides, a site's thermodynamic level in HSE06 moved by 0.05 eV in VASP at the same structures (root mean square), by 0.2 in a cell four times as large, and by 0.2 with 60% more starts, which moved a mean of six sites by 0.1. Most hardly moved, and a few by 1 eV or more. Those starts moved HSE06's vertical levels by 0.4 eV, and formation energies in both HSE06 and r²SCAN by 0.2, apart from two sites in Si₃N₄. Where we compared them, HSE06's gaps of such cells lay from about 1.5 eV under measured ones (SiO₂ and AlN) to about 1 over (Nb₂O₅), so whether a level near an edge is in a real film's gap isn't settled.", "check_against_measurements": "In HSE06, eleven vertical levels in amorphous oxides were 0.9 eV from measured absorption, photoemission and detrapping energies (root mean square), which misses our bar of 0.6, though an absorption also has the attraction that these leave out. The error in a change was 1.2 eV, against 2.1 for predicting none. HSE06's thermodynamic levels in two silicate glasses failed against redox potentials in melts: under 80% of pairs were in order, and changes were worse than predicting none. A melt compensates each charge and these cells don't, and the errors follow the defect's charge, by about 1 eV for each unit.", "definitions": "A level is the Fermi level at which two relaxed charges are equal in energy, whatever barrier lies between them. A vertical level keeps the atoms of its first charge, and has no attraction between electron and hole. Each method's edges are its own highest filled and lowest empty levels of the same cell with nothing added. They can be tail states, and they and the film's own traps can lie on the miscoordinated atoms that a fast quench leaves. U is the level at which a charge gains an electron less that at which it loses one. It is given only at sites where every carrier is on or beside the defect, and the spin on the Co changes in both steps with no bond between anions made or broken, so its mean needn't be the difference of the mean levels. A carrier counts as spread if under about half of it lies in a sphere of 15 atoms' volume. So small a cell can't hold a shallow, hydrogen-like state. A state with no unpaired electron is spin-restricted. Each method has its own state of each charge, which is the lowest that it found, except that one with a spread carrier has to be 0.7 eV lower to count, and one with a carrier trapped elsewhere 0.5 eV. Charges that weren't tried can be lower, as the film itself can trap further carriers. A bond is any contact within 0.45 Å of the covalent radii's sum that no third atom bridges at over 80°. Formation energies have the Fermi level at the method's own valence edge, and exchange atoms with fcc Co. They leave out what the glass itself gained, where undoing the defect shows a gain. If the Co held all the change, its formal valence would be the charge. An atom's spin or share is that in its Voronoi cell.", "charges_tried": ["+4", "+3", "+2", "+1", "0"], "site": "6 of 6", "place_angstrom": [3.77, 7.48, 8.04], "the_host_cells_atoms_by_number_of_bonds_in_r2scan": {"O": {"3": 43, "4": 20}, "Sn": {"5": 6, "6": 15}, "Zn": {"4": 16, "5": 5}}, "structure_before_relaxing_made_from_the_r2scan_host": {"lattice_angstrom": [[10.931, -0.06, -0.038], [-0.057, 10.764, -0.009], [-0.039, -0.009, 11.216]], "positions_angstrom": {"O1": [8.85, 0.82, 0.41], "O2": [0.03, 9.98, 2.48], "O3": [3.78, 0.92, 6.0], "O4": [9.13, 6.54, 5.35], "O5": [6.94, 2.47, 2.72], "O6": [0.09, 7.4, 3.5], "O7": [7.5, 9.18, 10.05], "O8": [3.66, 3.14, 4.32], "O9": [6.67, 7.82, 4.94], "O10": [1.49, 5.23, 7.82], "O11": [2.49, 6.38, 4.69], "O12": [9.9, 8.09, 0.79], "O13": [5.19, 1.1, 9.05], "O14": [1.04, 8.43, 9.97], "O15": [1.39, 2.72, 6.97], "O16": [0.16, 9.62, 6.33], "O17": [8.4, 1.33, 8.66], "O18": [10.15, 7.43, 7.9], "O19": [6.67, 2.05, 6.4], "O20": [10.23, 5.59, 9.91], "O21": [7.55, 6.45, 10.49], "O22": [5.57, 5.61, 3.37], "O23": [9.93, 2.51, 2.31], "O24": [7.69, 4.59, 1.11], "O25": [5.06, 8.12, 0.39], "O26": [9.46, 3.15, 10.82], "O27": [7.79, 9.44, 2.19], "O28": [5.07, 5.14, 11.92], "O29": [5.25, 8.93, 8.5], "O30": [4.6, 8.67, 2.99], "O31": [5.09, 5.97, 9.47], "O32": [0.3, 4.28, 4.61], "O33": [3.5, 3.14, 10.13], "O34": [3.05, 5.8, 2.16], "O35": [7.09, 6.81, 7.83], "O36": [1.99, 7.91, 7.73], "O37": [4.65, 6.7, 6.61], "O38": [9.16, 1.73, 5.3], "O39": [0.8, 2.66, 9.71], "O40": [2.32, 9.14, 4.65], "O41": [3.38, 0.27, -0.01], "O42": [0.52, 0.4, 0.07], "O43": [6.07, 10.71, 4.37], "O44": [2.33, 0.14, 8.51], "O45": [4.39, 9.18, 6.18], "O46": [8.46, 4.35, 4.12], "O47": [1.25, 1.35, 3.98], "O48": [6.56, 2.66, 10.96], "O49": [4.16, 3.8, 7.36], "O50": [7.84, 9.45, 6.82], "O51": [10.45, 5.29, 1.55], "O52": [6.58, 4.74, 5.91], "O53": [3.79, 0.43, 2.8], "O54": [4.28, 2.77, 1.44], "O55": [10.21, 10.38, 8.95], "O56": [8.44, 6.71, 2.8], "O57": [9.21, 9.49, 4.53], "O58": [6.89, 4.1, 8.69], "O59": [9.34, 4.28, 7.21], "O60": [1.84, 5.34, 10.55], "O61": [5.78, 0.16, 0.94], "O62": [2.3, 8.64, 1.45], "O63": [1.64, 3.3, 1.23], "Sn64": [4.01, 10.29, 4.56], "Sn65": [5.57, 5.25, 7.63], "Sn66": [2.43, 3.54, 8.43], "Sn67": [6.09, 7.77, 9.91], "Sn68": [9.93, 1.39, 9.9], "Sn69": [8.26, 2.65, 1.21], "Sn70": [8.15, 3.34, 5.93], "Sn71": [9.49, 8.31, 6.16], "Sn72": [0.61, 9.2, 0.56], "Sn73": [0.19, 4.24, 11.27], "Sn74": [0.83, 6.62, 9.08], "Sn75": [0.87, 9.58, 8.2], "Sn76": [7.26, 6.0, 4.41], "Sn77": [6.1, 8.25, 6.81], "Sn78": [6.52, 4.71, 10.6], "Sn79": [9.45, 8.53, 2.76], "Sn80": [2.96, 7.67, 6.04], "Sn81": [4.05, 9.67, 1.27], "Sn82": [3.22, 4.43, 0.62], "Sn83": [4.84, 1.62, 10.95], "Sn84": [10.13, 5.52, 3.56], "Zn85": [8.95, 6.29, 0.67], "Zn86": [6.49, 8.99, 3.42], "Zn87": [2.28, 2.12, 5.45], "Zn88": [10.54, 2.41, 4.13], "Zn89": [4.13, 10.63, 7.94], "Zn90": [0.66, 10.25, 4.46], "Zn91": [6.7, 2.13, 8.45], "Zn92": [7.51, 10.12, 0.45], "Zn93": [8.22, 10.15, 8.62], "Zn94": [5.88, 4.02, 2.28], "Zn95": [1.99, 7.36, 3.0], "Zn96": [-0.34, 0.94, 1.79], "Zn97": [8.82, 5.83, 8.37], "Zn98": [3.6, 5.01, 3.98], "Zn99": [4.89, 2.59, 5.84], "Zn100": [4.8, 6.81, 1.9], "Zn101": [5.79, 1.03, 2.75], "Zn102": [7.88, 0.27, 5.33], "Zn103": [1.96, 1.11, 10.2], "Zn104": [0.22, 4.29, 6.56], "Zn105": [2.72, 2.17, 2.69], "Co106": [3.77, 7.48, 8.04]}}, "gap_in_hse06_ev": 2.66, "gap_in_r2scan_ev": 1.42, "levels": [{"charges": "+4/+3", "above_valence_edge_in_hse06_ev": -0.05, "below_conduction_edge_in_hse06_ev": 2.71, "above_valence_edge_in_r2scan_ev": -0.49, "notes_on_hse06": ["Here it lies below the valence edge, so charge +4 is at best metastable."]}, {"charges": "+3/+2", "above_valence_edge_in_hse06_ev": 0.82, "below_conduction_edge_in_hse06_ev": 1.84, "above_valence_edge_in_r2scan_ev": 0.45}, {"charges": "+2/+1", "above_valence_edge_in_hse06_ev": null, "below_conduction_edge_in_hse06_ev": null, "notes_on_hse06": ["Here there is no value, as a carrier is spread over the cell at charge +1."]}, {"charges": "+1/0", "above_valence_edge_in_hse06_ev": null, "below_conduction_edge_in_hse06_ev": null, "notes_on_hse06": ["Here there is no value, as a carrier is spread over the cell at charge +1."]}, {"charges": "+2/0", "above_valence_edge_in_hse06_ev": 3.24, "below_conduction_edge_in_hse06_ev": -0.58, "above_valence_edge_in_r2scan_ev": 2.16, "notes_on_hse06": ["Here it lies above the conduction edge, so charge 0 is at best metastable.", "Here a carrier lies mainly on the film's atoms beyond the defect's first neighbours at charge 0, in a trap that the film has anyway or that the defect made."]}], "vertical_levels": [{"from_charge": "+4", "to_charge": "+3", "above_valence_edge_in_hse06_ev": 1.24, "below_conduction_edge_in_hse06_ev": 1.42}, {"from_charge": "+3", "to_charge": "+2", "above_valence_edge_in_hse06_ev": 2.2, "below_conduction_edge_in_hse06_ev": 0.46}, {"from_charge": "+2", "to_charge": "+3", "above_valence_edge_in_hse06_ev": -0.24, "below_conduction_edge_in_hse06_ev": 2.9, "notes_on_hse06": ["Here it lies within the valence band."]}], "u_by_charge_in_hse06_ev": {"+3": 0.87}, "gained_by_the_glass_itself_in_hse06_ev": 0.02, "states_in_hse06": [{"charge": "+4", "unpaired_electrons": 5, "carriers": "on or beside the defect", "formation_energy_in_r2scan_ev": -2.96, "correction_included_in_hse06_ev": 2.15, "bonds_of_the_added_Co": "O at 1.82, O at 1.91, O at 2.06, O at 2.09, O at 2.23, O at 2.28 Å", "atoms_with_most_spin": [{"atom": "Co106", "spin": 3.2}, {"atom": "O31", "spin": 0.86, "from_the_added_atom_angstrom": 2.2, "bonds": "Sn at 2.17, Co at 2.23, Sn at 2.27 Å"}, {"atom": "O25", "spin": 0.26, "from_the_added_atom_angstrom": 1.8, "bonds": "Co at 1.82, Sn at 2.07, Sn at 2.14 Å"}, {"atom": "O36", "spin": 0.14, "from_the_added_atom_angstrom": 1.9, "bonds": "Co at 1.91, Sn at 1.97, Sn at 2.11 Å"}], "other_minima": [{"uncorrected_energy_over_this_in_hse06_ev": 0.06, "unpaired_electrons": 3}], "unpaired_electrons_tried_in_either_method": [1, 3, 5], "starts": {"HSE06": 2, "r²SCAN": 26}, "largest_force_ev_per_angstrom": 0.032, "relaxed_positions_of_atoms_that_moved_over_0.15_angstrom": {"O3": [3.81, 1.0, 6.14], "O4": [9.13, 6.44, 5.51], "O5": [7.05, 2.26, 2.68], "O6": [0.05, 7.48, 3.66], "O8": [3.95, 3.11, 4.32], "O9": [6.64, 7.66, 4.92], "O10": [1.26, 5.17, 8.11], "O14": [1.22, 8.14, 10.04], "O15": [1.46, 2.81, 6.87], "O16": [0.34, 9.49, 6.18], "O18": [10.48, 7.62, 7.9], "O19": [6.67, 2.09, 6.59], "O20": [9.56, 5.86, 9.98], "O21": [6.99, 6.66, 11.08], "O22": [5.55, 5.31, 3.29], "O23": [10.04, 2.59, 2.17], "O24": [7.86, 4.59, 1.1], "O25": [4.39, 8.54, -0.43], "O26": [9.65, 3.14, 10.8], "O27": [7.8, 9.6, 2.22], "O28": [4.67, 5.47, 11.38], "O30": [4.92, 8.32, 2.41], "O31": [4.5, 6.49, 9.19], "O34": [2.95, 5.62, 2.18], "O35": [6.93, 6.84, 8.09], "O36": [2.36, 7.92, 7.72], "O39": [0.96, 2.27, 9.51], "O40": [2.58, 9.24, 4.55], "O41": [3.28, 0.49, 0.29], "O42": [0.49, 0.23, 0.04], "O43": [6.19, 10.55, 4.37], "O44": [2.57, -0.55, 8.8], "O45": [4.56, 9.21, 6.09], "O50": [7.92, 9.3, 6.83], "O51": [10.46, 5.44, 1.82], "O53": [3.95, 0.31, 2.82], "O55": [10.33, 10.39, 8.81], "O56": [8.37, 6.78, 2.93], "O58": [6.7, 4.35, 8.95], "O59": [9.28, 4.12, 7.26], "O60": [1.33, 5.13, 10.87], "O61": [5.8, 0.06, 0.8], "O63": [1.73, 3.05, 1.35], "Sn64": [4.18, 10.51, 4.66], "Sn67": [6.16, 7.9, 9.84], "Sn68": [10.07, 1.38, 9.83], "Sn71": [9.61, 8.24, 6.1], "Sn73": [0.06, 3.98, 12.04], "Sn74": [0.41, 6.36, 9.42], "Sn75": [0.81, 9.3, 8.12], "Sn76": [7.14, 5.85, 4.38], "Sn78": [6.44, 4.74, 10.92], "Sn80": [3.08, 7.78, 5.89], "Sn82": [3.08, 4.35, 0.59], "Sn84": [10.06, 5.62, 3.8], "Zn86": [6.51, 8.74, 3.37], "Zn89": [4.21, 10.83, 7.87], "Zn90": [0.86, 10.21, 4.37], "Zn91": [6.76, 2.19, 8.63], "Zn92": [7.64, 10.09, 0.36], "Zn93": [8.36, 10.19, 8.51], "Zn94": [5.5, 3.36, 2.93], "Zn95": [1.89, 7.22, 2.95], "Zn97": [8.48, 5.43, 8.44], "Zn99": [4.93, 2.7, 6.04], "Zn100": [4.75, 6.51, 1.9], "Zn101": [6.53, 0.48, 2.59], "Zn102": [8.04, 0.13, 5.25], "Zn103": [2.0, 0.8, 10.14], "Zn105": [2.74, 1.84, 2.51], "Co106": [3.36, 8.4, 9.28]}}, {"charge": "+3", "unpaired_electrons": 2, "carriers": "on or beside the defect", "lowest_of_the_charges_tried_at_fermi_levels": "below 0.82 eV", "formation_energy_in_r2scan_ev": -3.45, "correction_included_in_hse06_ev": 1.24, "bonds_of_the_added_Co": "O at 1.84, O at 1.86, O at 1.91, O at 1.98, O at 2.21 Å", "atoms_with_most_spin": [{"atom": "Co106", "spin": 1.95}], "other_minima": [{"uncorrected_energy_over_this_in_hse06_ev": 0.04, "unpaired_electrons": 4}], "unpaired_electrons_tried_in_either_method": [0, 2, 4], "starts": {"HSE06": 2, "r²SCAN": 21}, "largest_force_ev_per_angstrom": 0.031, "relaxed_positions_of_atoms_that_moved_over_0.15_angstrom": {"O3": [3.83, 1.04, 6.16], "O4": [9.15, 6.46, 5.51], "O5": [7.03, 2.3, 2.65], "O6": [0.04, 7.48, 3.64], "O7": [7.66, 9.18, 9.96], "O8": [3.99, 3.16, 4.39], "O10": [1.24, 5.14, 8.13], "O13": [5.1, 1.29, 9.12], "O14": [1.11, 8.12, 10.04], "O15": [1.5, 2.83, 6.84], "O16": [0.43, 9.42, 6.19], "O18": [10.47, 7.58, 7.88], "O19": [6.66, 2.12, 6.63], "O20": [9.52, 5.83, 9.97], "O21": [6.99, 6.69, 11.07], "O22": [5.54, 5.34, 3.36], "O23": [10.02, 2.58, 2.16], "O24": [7.9, 4.59, 1.05], "O25": [4.45, 8.65, -0.52], "O26": [9.69, 3.1, 10.77], "O27": [7.8, 9.64, 2.22], "O28": [4.72, 5.38, 11.56], "O29": [5.38, 9.14, 8.34], "O30": [4.92, 8.34, 2.37], "O31": [4.53, 6.71, 9.13], "O34": [2.92, 5.63, 2.21], "O35": [6.98, 6.9, 8.02], "O36": [2.39, 7.85, 7.69], "O37": [4.78, 6.77, 6.33], "O39": [1.02, 2.19, 9.45], "O40": [2.59, 9.26, 4.51], "O41": [3.25, 0.54, 0.33], "O42": [0.48, 0.21, 0.0], "O43": [6.2, 10.58, 4.37], "O44": [2.66, -0.71, 8.85], "O45": [4.56, 9.25, 6.06], "O49": [4.05, 3.98, 7.46], "O50": [8.0, 9.36, 6.79], "O51": [10.45, 5.45, 1.82], "O52": [6.59, 4.79, 6.09], "O53": [4.0, 0.3, 2.8], "O55": [10.38, 10.39, 8.74], "O56": [8.37, 6.78, 2.93], "O58": [6.64, 4.43, 8.93], "O59": [9.28, 4.13, 7.27], "O60": [1.31, 5.13, 10.89], "O61": [5.8, 0.09, 0.77], "O63": [1.71, 3.05, 1.36], "Sn64": [4.17, 10.57, 4.66], "Sn65": [5.36, 5.45, 7.69], "Sn67": [6.17, 7.92, 9.79], "Sn68": [10.1, 1.36, 9.8], "Sn71": [9.66, 8.26, 6.09], "Sn73": [0.04, 3.98, 12.05], "Sn74": [0.37, 6.33, 9.43], "Sn75": [0.85, 9.21, 8.15], "Sn76": [7.13, 5.89, 4.43], "Sn77": [6.22, 8.3, 6.71], "Sn78": [6.45, 4.78, 10.9], "Sn80": [3.1, 7.8, 5.84], "Sn82": [3.08, 4.36, 0.63], "Sn84": [10.04, 5.62, 3.79], "Zn86": [6.49, 8.78, 3.33], "Zn87": [2.37, 2.26, 5.31], "Zn89": [4.28, 10.82, 7.87], "Zn90": [0.84, 10.2, 4.36], "Zn91": [6.76, 2.24, 8.66], "Zn92": [7.62, 10.09, 0.35], "Zn93": [8.38, 10.17, 8.51], "Zn94": [5.48, 3.39, 2.95], "Zn95": [1.87, 7.21, 2.93], "Zn96": [-0.44, 0.85, 1.69], "Zn97": [8.44, 5.48, 8.38], "Zn98": [3.48, 4.98, 4.08], "Zn99": [4.93, 2.77, 6.12], "Zn100": [4.76, 6.5, 1.94], "Zn101": [6.45, 0.53, 2.58], "Zn102": [8.08, 0.13, 5.24], "Zn103": [2.03, 0.71, 10.09], "Zn105": [2.7, 1.73, 2.39], "Co106": [3.49, 8.31, 9.13]}}, {"charge": "+2", "unpaired_electrons": 3, "carriers": "on or beside the defect", "lowest_of_the_charges_tried_at_fermi_levels": "above 0.82 eV", "formation_energy_in_r2scan_ev": -3.0, "correction_included_in_hse06_ev": 0.6, "bonds_of_the_added_Co": "O at 1.96, O at 1.99, O at 2.17, O at 2.25, O at 2.29 Å", "atoms_with_most_spin": [{"atom": "Co106", "spin": 2.74}], "other_minima": [{"uncorrected_energy_over_this_in_hse06_ev": 0.11, "unpaired_electrons": 3}], "unpaired_electrons_tried_in_either_method": [1, 3], "starts": {"HSE06": 2, "r²SCAN": 13}, "largest_force_ev_per_angstrom": 0.019, "relaxed_positions_of_atoms_that_moved_over_0.15_angstrom": {"O3": [3.84, 1.01, 6.14], "O4": [9.18, 6.45, 5.51], "O5": [7.04, 2.3, 2.66], "O6": [0.04, 7.49, 3.62], "O8": [3.99, 3.15, 4.39], "O10": [1.28, 5.16, 8.09], "O13": [5.12, 1.25, 9.12], "O14": [1.17, 8.16, 10.03], "O15": [1.51, 2.82, 6.84], "O16": [0.3, 9.53, 6.17], "O18": [10.45, 7.63, 7.88], "O19": [6.7, 2.07, 6.59], "O20": [9.61, 5.81, 9.95], "O21": [7.07, 6.67, 11.03], "O22": [5.55, 5.32, 3.38], "O23": [10.03, 2.6, 2.14], "O24": [7.91, 4.59, 1.03], "O25": [4.51, 8.53, -0.36], "O26": [9.66, 3.1, 10.76], "O27": [7.78, 9.6, 2.2], "O28": [4.79, 5.32, 11.68], "O29": [5.31, 9.06, 8.36], "O30": [4.87, 8.35, 2.51], "O31": [4.69, 6.47, 9.22], "O34": [2.92, 5.63, 2.21], "O35": [7.04, 6.87, 7.99], "O36": [2.28, 7.87, 7.64], "O37": [4.76, 6.72, 6.38], "O39": [0.99, 2.27, 9.49], "O40": [2.55, 9.25, 4.55], "O41": [3.26, 0.5, 0.3], "O42": [0.48, 0.24, 0.01], "O43": [6.2, 10.59, 4.37], "O44": [2.55, -0.51, 8.73], "O45": [4.58, 9.19, 6.03], "O49": [4.09, 3.91, 7.46], "O51": [10.47, 5.45, 1.8], "O52": [6.61, 4.75, 6.08], "O53": [3.96, 0.28, 2.8], "O55": [10.35, 10.38, 8.79], "O56": [8.38, 6.77, 2.93], "O58": [6.75, 4.35, 8.91], "O59": [9.32, 4.11, 7.26], "O60": [1.36, 5.15, 10.86], "O61": [5.81, 0.1, 0.8], "O63": [1.7, 3.07, 1.34], "Sn64": [4.16, 10.52, 4.65], "Sn65": [5.42, 5.38, 7.71], "Sn68": [10.09, 1.36, 9.8], "Sn73": [0.05, 4.0, 11.98], "Sn74": [0.43, 6.38, 9.37], "Sn75": [0.85, 9.29, 8.08], "Sn76": [7.15, 5.87, 4.43], "Sn78": [6.46, 4.78, 10.86], "Sn80": [3.1, 7.77, 5.87], "Sn84": [10.06, 5.62, 3.77], "Zn86": [6.51, 8.78, 3.39], "Zn87": [2.4, 2.23, 5.32], "Zn89": [4.24, 10.77, 7.9], "Zn90": [0.84, 10.21, 4.35], "Zn91": [6.76, 2.22, 8.64], "Zn93": [8.36, 10.16, 8.54], "Zn94": [5.47, 3.39, 2.93], "Zn95": [1.89, 7.23, 2.93], "Zn96": [-0.45, 0.86, 1.69], "Zn97": [8.5, 5.47, 8.38], "Zn98": [3.49, 4.97, 4.08], "Zn99": [4.96, 2.72, 6.1], "Zn100": [4.77, 6.53, 1.98], "Zn101": [6.5, 0.52, 2.59], "Zn102": [8.05, 0.14, 5.28], "Zn103": [2.01, 0.76, 10.09], "Zn105": [2.69, 1.73, 2.38], "Co106": [3.41, 8.22, 9.23]}}, {"charge": "+1", "unpaired_electrons": 2, "carriers": "some spread over the cell", "bonds_of_the_added_Co": "O at 1.96, O at 1.99, O at 2.18, O at 2.25, O at 2.31, O at 2.35 Å", "atoms_with_most_spin": [{"atom": "Co106", "spin": 2.73}], "other_minima": [{"uncorrected_energy_over_this_in_hse06_ev": 0.01, "unpaired_electrons": 4}, {"uncorrected_energy_over_this_in_hse06_ev": 0.11, "unpaired_electrons": 2}], "unpaired_electrons_tried_in_either_method": [0, 2, 4], "starts": {"HSE06": 5, "r²SCAN": 20}, "largest_force_ev_per_angstrom": 0.008, "relaxed_positions_of_atoms_that_moved_over_0.15_angstrom": {"O3": [3.84, 1.0, 6.15], "O4": [9.16, 6.44, 5.5], "O5": [7.03, 2.3, 2.68], "O6": [0.03, 7.49, 3.63], "O8": [3.99, 3.15, 4.4], "O10": [1.28, 5.15, 8.08], "O13": [5.13, 1.24, 9.12], "O14": [1.18, 8.16, 10.02], "O15": [1.5, 2.8, 6.84], "O16": [0.29, 9.53, 6.16], "O18": [10.44, 7.63, 7.88], "O19": [6.7, 2.06, 6.58], "O20": [9.61, 5.8, 9.95], "O21": [7.06, 6.67, 11.03], "O22": [5.54, 5.32, 3.39], "O23": [10.02, 2.6, 2.14], "O24": [7.89, 4.59, 1.05], "O25": [4.5, 8.53, -0.36], "O26": [9.63, 3.11, 10.77], "O27": [7.77, 9.6, 2.19], "O28": [4.78, 5.33, 11.69], "O29": [5.29, 9.05, 8.36], "O30": [4.87, 8.34, 2.51], "O31": [4.68, 6.46, 9.22], "O34": [2.92, 5.63, 2.22], "O35": [7.04, 6.87, 7.99], "O36": [2.27, 7.87, 7.64], "O37": [4.75, 6.72, 6.38], "O39": [0.98, 2.29, 9.5], "O40": [2.55, 9.25, 4.55], "O41": [3.25, 0.5, 0.31], "O42": [0.47, 0.26, 0.02], "O43": [6.19, 10.59, 4.37], "O44": [2.53, -0.5, 8.73], "O45": [4.57, 9.19, 6.03], "O49": [4.09, 3.9, 7.46], "O51": [10.47, 5.45, 1.8], "O52": [6.61, 4.74, 6.08], "O53": [3.96, 0.28, 2.8], "O55": [10.34, 10.39, 8.79], "O56": [8.37, 6.76, 2.93], "O58": [6.74, 4.34, 8.91], "O59": [9.32, 4.11, 7.26], "O60": [1.36, 5.15, 10.86], "O61": [5.79, 0.1, 0.79], "O63": [1.69, 3.06, 1.34], "Sn64": [4.16, 10.52, 4.65], "Sn65": [5.41, 5.38, 7.71], "Sn68": [10.08, 1.37, 9.81], "Sn73": [0.05, 4.0, 11.97], "Sn74": [0.44, 6.38, 9.37], "Sn75": [0.84, 9.29, 8.08], "Sn76": [7.15, 5.86, 4.43], "Sn78": [6.45, 4.78, 10.87], "Sn80": [3.09, 7.77, 5.87], "Sn84": [10.05, 5.62, 3.77], "Zn86": [6.5, 8.78, 3.39], "Zn87": [2.39, 2.22, 5.31], "Zn89": [4.23, 10.77, 7.9], "Zn90": [0.83, 10.21, 4.35], "Zn91": [6.75, 2.22, 8.64], "Zn93": [8.36, 10.16, 8.53], "Zn94": [5.46, 3.38, 2.94], "Zn95": [1.88, 7.23, 2.94], "Zn96": [-0.46, 0.86, 1.7], "Zn97": [8.5, 5.47, 8.38], "Zn98": [3.47, 4.96, 4.08], "Zn99": [4.96, 2.71, 6.1], "Zn100": [4.76, 6.53, 1.99], "Zn101": [6.48, 0.52, 2.59], "Zn102": [8.03, 0.15, 5.29], "Zn103": [2.0, 0.77, 10.09], "Zn105": [2.68, 1.72, 2.36], "Co106": [3.39, 8.22, 9.24]}}, {"charge": "0", "unpaired_electrons": 3, "carriers": "some trapped elsewhere in the film", "formation_energy_in_r2scan_ev": 1.32, "bonds_of_the_added_Co": "O at 1.92, O at 1.98, O at 1.98, O at 2.02 Å", "shortest_new_or_shortened_unbridged_contacts_between_the_films_cations": ["Sn71–Sn80 at 3.08 Å"], "atoms_with_most_spin": [{"atom": "Co106", "spin": 2.7}], "trapped_pairs": [{"what": "a pair of electrons", "mainly_on": [{"atom": "Sn80", "share": 0.33, "from_the_added_atom_angstrom": 3.6, "bonds": "O at 1.95, O at 2.08, O at 2.38, O at 2.42, Sn at 3.08 Å"}]}], "other_minima": [{"uncorrected_energy_over_this_in_hse06_ev": -0.06, "unpaired_electrons": 3, "carriers": "some away from the defect"}, {"uncorrected_energy_over_this_in_hse06_ev": 0.48, "unpaired_electrons": 1, "carriers": "some spread over the cell"}, {"uncorrected_energy_over_this_in_hse06_ev": 0.75, "unpaired_electrons": 1, "carriers": "some spread over the cell"}], "unpaired_electrons_tried_in_either_method": [1, 3], "starts": {"HSE06": 5, "r²SCAN": 22}, "largest_force_ev_per_angstrom": 0.033, "relaxed_positions_of_atoms_that_moved_over_0.15_angstrom": {"O3": [3.65, 0.99, 5.86], "O4": [8.83, 6.65, 5.69], "O5": [6.99, 2.32, 2.76], "O6": [0.18, 7.18, 3.31], "O10": [1.38, 5.34, 7.72], "O11": [2.74, 6.64, 4.34], "O13": [5.32, 0.96, 9.0], "O16": [-0.06, 9.96, 6.57], "O18": [9.98, 7.51, 7.98], "O21": [7.49, 6.35, 10.6], "O24": [7.78, 4.38, 1.23], "O27": [7.82, 9.25, 2.2], "O28": [5.18, 4.98, 11.66], "O29": [5.1, 8.78, 8.6], "O31": [4.72, 6.21, 9.32], "O33": [3.48, 2.84, 10.05], "O34": [3.18, 5.63, 1.9], "O35": [6.97, 6.86, 7.94], "O36": [1.87, 8.01, 7.67], "O38": [8.99, 1.71, 5.32], "O40": [2.05, 9.32, 4.73], "O42": [0.65, 0.57, 0.12], "O45": [4.5, 9.45, 6.33], "O47": [1.11, 1.42, 3.92], "O48": [6.69, 2.47, 10.93], "O51": [10.54, 5.27, 1.33], "O54": [4.41, 2.68, 1.38], "O55": [10.23, 10.27, 9.24], "O56": [8.55, 6.66, 2.92], "O57": [9.51, 9.4, 4.45], "O58": [6.72, 4.09, 8.74], "O60": [2.01, 5.02, 10.27], "Sn64": [3.89, 10.14, 4.58], "Sn66": [2.33, 3.68, 8.48], "Sn69": [8.33, 2.44, 1.28], "Sn72": [0.62, 9.35, 0.49], "Sn73": [0.28, 4.13, 11.14], "Sn74": [0.67, 6.74, 8.94], "Sn75": [0.91, 9.73, 8.26], "Sn78": [6.82, 4.49, 10.68], "Sn80": [1.34, 7.49, 5.41], "Sn82": [3.35, 4.23, 0.46], "Sn83": [4.95, 1.44, 10.89], "Sn84": [10.07, 5.31, 3.24], "Zn85": [9.29, 6.42, 0.18], "Zn88": [10.39, 2.4, 4.22], "Zn89": [4.09, 10.81, 7.74], "Zn90": [0.44, 10.38, 4.51], "Zn94": [6.02, 3.93, 2.26], "Zn95": [2.04, 7.11, 2.54], "Zn96": [0.25, 1.18, 1.97], "Zn97": [8.69, 5.98, 7.66], "Zn98": [3.71, 5.11, 3.97], "Zn100": [4.93, 6.62, 1.72], "Zn102": [7.52, 0.43, 5.54], "Zn103": [2.09, 1.24, 10.23], "Zn105": [2.9, 2.22, 2.71], "Co106": [3.64, 7.5, 8.2]}}]}